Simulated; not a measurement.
{"material": "amorphous Si₈₈B₁₂ oxynitride with 51% N", "family": "silicate glasses and oxynitrides", "design": {"base": "Si", "second": "B", "second_percent": 12, "third": null, "third_percent": 0, "fourth": null, "fourth_percent": 0, "nitrogen": 51}, "nominal_atomic_percent": {"B": 4.71, "N": 30.97, "O": 29.75, "Si": 34.57}, "method": "One cell of this glass, which learned potentials quenched from the melt and DFT then relaxed. One cell's values scatter about the glass's. Springs kept the hot anions from pairing. So fast a quench leaves more disorder than a real glass has, and the composition may really crystallise or unmix. VASP then calculated the cells in r²SCAN+rVV10 at one k-point, without spin. A cell counts as relaxed if no force is over 0.15 eV/Å. A learned potential proposes how the ions follow a strain or a field, and directions in which it slides are pinned. That can leave one cell's modulus a fifth too high. The moduli are Voigt's averages, an upper bound. Neighbours are counted within 1.32 times the cation's usual distance to its three nearest anions, and their means are over the cations. The mean bond length averages each kind of bond's median. The formation energy is from the elements' crystals and molecules, whose runs had their own cutoff and k-meshes, with no correction. The electrons' responses are plain r²SCAN's. The spectrum is of independent electrons on a finer mesh, with the empty bands raised by HSE06's shift. Tauc's line is fitted where α is 30,000 to 200,000 per cm, and no gap is given where it ends well below the cells' lowest transitions. The index is at 633 nm, from ε∞ in a finite field, with that spectrum's dispersion.", "check_against_measurements": {"summary": "Against measurements on dense films and bulk glasses of oxides and oxynitrides, this method's mean error, and its root-mean-square error in a change, were: density 1% low and 5% (45 cases); Young's modulus 18% low and 21% (29 cases); index 1% high and 3% (34 cases); dielectric constant κ 3% low and 37% (76 cases); Tauc gap 13% low and 23% (31 cases, and 1 with no value). Over amorphous materials of all sorts, they were 1% high and 2% for 50 bond lengths, and 1% high and 13% for 53 coordination numbers. No formation energy or thermal conductivity was compared.", "properties": {"density": {"bar": "met", "least_change_taken_as_resolved": "12%"}, "Young's modulus": {"bar": "missed, with an error in a change of 21% (23% among films), against a bar of 11% and 64% for predicting no change", "least_change_taken_as_resolved": "26%"}, "refractive index": {"bar": "missed, with an error in a change of 4.1% among films, against a bar of 3.5% and 19% for predicting no change", "least_change_taken_as_resolved": "7%"}, "dielectric constant κ": {"bar": "missed, with an error in a change of 37% (45% among films), against a bar of 15% and 90% for predicting no change", "least_change_taken_as_resolved": "57%"}, "Tauc gap": {"bar": "missed, with an error in a change of 23%, against a bar of 9% and 39% for predicting no change", "least_change_taken_as_resolved": "26%"}, "mean bond length": {"bar": "missed, with an error in a change of 2.7% among films, against a bar of 2% and 22% for predicting no change", "least_change_taken_as_resolved": "4%"}, "mean coordination number": {"bar": "missed, with an error in a change of 13% (15% among films), against a bar of 10% and 69% for predicting no change", "least_change_taken_as_resolved": "17%"}}}, "caution": "Some of these results are doubtful; see the notes after them.", "atoms_in_the_cell": {"B": 4, "N": 30, "O": 29, "Si": 34}, "density_g_per_cm3": 2.726, "youngs_modulus_gpa": 146.503, "mean_coordination": 3.921, "mean_bond_length_angstrom": 1.677, "formation_energy_ev_per_atom": -1.852, "static_dielectric_constant": 6.064, "refractive_index": 1.774, "tauc_gap_ev": 5.31, "bulk_modulus_gpa": 90.114, "shear_modulus_gpa": 59.601, "electronic_dielectric_constant": 3.081, "hse06_gap_between_levels_at_gamma_ev": 4.467, "failures": [], "structure_from_the_learned_potential": {"cubic_cell_side_angstrom": 10.489, "positions_angstrom": {"B": [[2.717, 6.638, 7.221], [10.036, 6.641, 8.272], [5.98, 2.975, 2.187], [2.806, 4.69, 0.415]], "N": [[0.089, 10.342, 3.801], [1.774, 9.925, 1.445], [0.169, 7.533, 2.204], [8.986, 6.076, 9.069], [5.168, 3.933, 2.971], [2.157, 6.402, 5.913], [8.707, 1.306, 4.574], [7.218, 5.153, 0.032], [0.427, 5.391, 4.103], [2.108, 4.899, 1.709], [4.217, 2.196, 4.702], [4.231, 5.097, 0.702], [2.383, 3.978, 9.717], [5.962, 0.213, 4.742], [8.111, 9.705, 3.013], [6.888, 7.978, 4.725], [1.593, 10.136, 9.066], [8.268, 9.465, 8.638], [9.956, 9.891, 0.595], [9.771, 5.373, 1.256], [0.793, 2.204, 8.063], [2.105, 3.695, 5.351], [8.232, 7.83, 0.457], [9.77, 3.487, 6.002], [7.096, 10.434, 0.639], [9.846, 3.525, 9.487], [6.77, 3.113, 5.297], [0.172, 10.12, 6.768], [6.804, 1.946, 2.827], [2.209, 0.799, 6.149]], "O": [[3.43, 5.776, 3.693], [1.74, 8.7, 4.842], [4.329, 9.351, 0.358], [3.222, 10.378, 3.9], [8.326, 9.739, 5.978], [3.208, 8.094, 2.553], [5.865, 8.543, 2.199], [0.274, 7.683, 8.814], [7.835, 7.363, 7.048], [3.522, 2.824, 7.391], [5.899, 9.165, 7.065], [1.112, 1.783, 0.256], [4.85, 0.518, 2.206], [6.389, 7.519, 9.106], [8.816, 1.383, 7.717], [5.103, 4.044, 8.997], [5.969, 2.991, 0.824], [4.54, 4.728, 5.621], [4.385, 8.429, 5.035], [7.921, 5.459, 5.341], [8.014, 6.88, 2.8], [10.356, 6.156, 7.016], [8.044, 3.758, 7.636], [3.335, 5.606, 7.868], [0.426, 2.743, 3.559], [2.343, 7.823, 10.398], [9.653, 7.537, 5.088], [2.65, 7.895, 7.769], [9.221, 1.506, 1.933]], "Si": [[1.718, 8.386, 8.99], [7.044, 8.443, 7.939], [1.283, 0.656, 7.647], [2.987, 2.321, 5.916], [9.549, 2.898, 7.774], [7.173, 8.238, 3.082], [9.917, 1.538, 3.394], [0.971, 0.185, 0.112], [5.68, 4.375, 10.479], [8.89, 10.102, 4.489], [2.97, 8.774, 1.072], [0.447, 6.519, 5.494], [4.579, 0.766, 3.824], [9.056, 10.336, 7.347], [0.308, 9.229, 2.051], [5.247, 3.598, 4.688], [8.095, 7.047, 5.499], [1.153, 10.161, 5.327], [7.045, 1.636, 4.518], [9.134, 6.944, 1.614], [3.821, 4.932, 2.362], [3.173, 8.759, 4.043], [3.011, 5.151, 5.142], [0.966, 2.941, 9.59], [7.772, 0.726, 2.012], [8.096, 4.004, 6.041], [8.426, 9.438, 10.387], [7.58, 6.673, 9.83], [5.557, 9.867, 1.272], [0.672, 5.676, 2.328], [9.029, 4.798, 10.232], [0.484, 3.797, 4.838], [3.585, 4.083, 8.426], [5.818, 9.118, 5.44]]}}, "structure_relaxed_by_dft": {"cubic_cell_side_angstrom": 10.466, "positions_angstrom": {"B": [[2.729, 6.634, 7.207], [10.009, 6.633, 8.245], [5.966, 2.97, 2.188], [2.81, 4.69, 0.411]], "N": [[0.092, 10.319, 3.767], [1.783, 9.901, 1.438], [0.168, 7.528, 2.215], [8.973, 6.063, 9.054], [5.166, 3.948, 2.964], [2.147, 6.39, 5.915], [8.687, 1.295, 4.56], [7.215, 5.135, 0.037], [0.432, 5.39, 4.094], [2.116, 4.908, 1.709], [4.21, 2.195, 4.677], [4.238, 5.095, 0.701], [2.389, 3.974, 9.69], [5.934, 0.202, 4.738], [8.082, 9.674, 3.005], [6.854, 7.953, 4.716], [1.596, 10.114, 9.042], [8.243, 9.435, 8.623], [9.941, 9.882, 0.597], [9.753, 5.362, 1.262], [0.789, 2.192, 8.05], [2.102, 3.688, 5.345], [8.226, 7.816, 0.463], [9.749, 3.472, 5.991], [7.074, 10.411, 0.633], [9.832, 3.515, 9.472], [6.754, 3.108, 5.295], [0.166, 10.09, 6.743], [6.767, 1.936, 2.837], [2.192, 0.805, 6.118]], "O": [[3.426, 5.784, 3.696], [1.715, 8.661, 4.816], [4.317, 9.322, 0.328], [3.198, 10.346, 3.896], [8.291, 9.721, 5.962], [3.201, 8.061, 2.537], [5.846, 8.503, 2.172], [0.281, 7.674, 8.769], [7.808, 7.341, 7.036], [3.524, 2.807, 7.379], [5.862, 9.132, 7.06], [1.133, 1.788, 0.266], [4.827, 0.499, 2.197], [6.367, 7.498, 9.102], [8.798, 1.372, 7.708], [5.108, 4.025, 8.977], [5.95, 2.971, 0.822], [4.535, 4.723, 5.616], [4.358, 8.398, 5.03], [7.911, 5.445, 5.322], [7.987, 6.847, 2.803], [10.315, 6.15, 6.985], [8.029, 3.754, 7.628], [3.361, 5.599, 7.842], [0.423, 2.745, 3.548], [2.326, 7.784, 10.377], [9.624, 7.55, 5.073], [2.677, 7.893, 7.754], [9.179, 1.522, 1.925]], "Si": [[1.725, 8.369, 8.964], [7.015, 8.418, 7.93], [1.28, 0.649, 7.619], [2.991, 2.316, 5.899], [9.53, 2.886, 7.764], [7.144, 8.209, 3.074], [9.888, 1.542, 3.38], [0.98, 0.19, 0.113], [5.68, 4.362, 10.458], [8.87, 10.069, 4.473], [2.967, 8.746, 1.059], [0.447, 6.524, 5.475], [4.558, 0.759, 3.811], [9.029, 10.302, 7.332], [0.315, 9.224, 2.053], [5.239, 3.601, 4.674], [8.071, 7.035, 5.485], [1.146, 10.138, 5.296], [7.023, 1.622, 4.53], [9.115, 6.931, 1.626], [3.824, 4.947, 2.36], [3.157, 8.723, 4.027], [3.005, 5.147, 5.141], [0.977, 2.936, 9.571], [7.738, 0.72, 2.014], [8.078, 3.995, 6.031], [8.409, 9.426, 10.372], [7.567, 6.662, 9.82], [5.54, 9.836, 1.25], [0.671, 5.671, 2.327], [9.019, 4.786, 10.215], [0.486, 3.795, 4.832], [3.592, 4.077, 8.404], [5.789, 9.093, 5.436]]}}, "notes_on_the_results": {"known_limit": "Over the 6 cells of amorphous Si₈₈B₁₂ oxynitride with 51% N, 4 of the 28 B atoms have only two neighbours. The learned potential's fast quench often leaves such atoms, so boron's coordination here, and the properties that depend on it, needn't be a real glass's. "}, "run_times": ["melt and quench on the learned potential PET-MAD-S 1.6 (with VASP's single points, to correct its pressure), 6 runs (97 to 102 atoms): 3,672 to 15,979 s each on 4 vCPUs (AMD EPYC, Intel Xeon).", "r²SCAN+rVV10 relaxation in VASP, 6 runs (97 to 102 atoms): 264 to 6,288 s each on 16 vCPUs (AMD EPYC, Intel Xeon).", "r²SCAN response to a field in VASP, 3 runs (97 to 102 atoms): 1,034 to 1,412 s each on 16 vCPUs (AMD EPYC).", "r²SCAN+rVV10 force constants in VASP, 3 runs (97 to 102 atoms): 454 to 587 s each on 16 vCPUs (AMD EPYC).", "r²SCAN+rVV10 elastic constants in VASP, 6 runs (97 to 102 atoms): 550 to 10,022 s each on 16 vCPUs (AMD EPYC, Intel Xeon).", "HSE06 levels in VASP, 4 runs (97 to 102 atoms): 95 to 1,918 s each on 16 vCPUs (AMD EPYC, Intel Xeon).", "r²SCAN optical spectrum in VASP, 4 runs (97 to 102 atoms): 485 to 1,687 s each on 16 vCPUs (AMD EPYC).", "r²SCAN response to a field in VASP, with no result: 289 s on 16 vCPUs (Intel Xeon)."]}